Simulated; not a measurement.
{"formula": "NaZn4P3", "space_group": "R-3m", "property": "band gap under pressure", "method": {"name": "r²SCAN, from cells of slightly less and more volume with the shape and atoms relaxed, at 0 K", "program": "dft", "known_error": "In our tests of r²SCAN on nine mostly stiff crystals without moments, the gap's dE/d ln V was on average 1.0 eV from the measured one and its dE/dP 7 meV per GPa, though a soft crystal's error per GPa can be many times that."}, "caution": "Some of these results are doubtful; see the notes after them.", "structure": {"cell": {"a": 3.993, "c": 32.055}, "sites": [["Na", "3a", 0, 0, 0], ["Zn", "6c", 0, 0, 0.1986], ["Zn", "6c", 0, 0, 0.4062], ["P", "3b", 0, 0, 0.5], ["P", "6c", 0, 0, 0.2722]], "relaxed_in": "r²SCAN", "starting_structure": "a calculated one, made by putting other elements into a structure from the Materials Project or the Crystallography Open Database and relaxing it with the learned potential PET-OMat"}, "values": {"gap_slope_with_pressure_meV_per_GPa": -20.1, "gap_slope_with_log_volume_eV": 1.08, "least_direct_gap_slope_with_log_volume_eV": -0.09, "hydrostatic_bulk_modulus_GPa": 53.6}, "ground_state": {"method": "r²SCAN", "program": "dft", "energy_above_hull_meV_per_atom": 0, "band_gap_eV": 0.69, "magnetic_order": "none"}, "notes_on_the_results": {"notes": ["With 2% less and more volume (steps of 0.02 in ln V), and the shape and atoms relaxed, the pressure changes by +1.12 and −1.03 GPa, which is a bulk modulus of 53.6 GPa. Each 1% of volume changes a by 0.20% and c by 0.59%.", "The r²SCAN gap changes by −24 meV when squeezed and by +20 meV when stretched, so dE/d ln V is 1.08 eV and dE/dP is −20.1 meV per GPa.", "The least direct gap changes by −1 meV when squeezed and by −5 meV when stretched, so its dE/d ln V is −0.09 eV and its dE/dP is 1.7 meV per GPa. The two sides differ, so that slope is rough.", "A slope of under 1 eV in the volume is within the method's error, so even its sign is unsure.", "The remaining notes are on the crystal's structure and ground state.", "Learned potentials relaxed some other structures of this formula and put them higher, and DFT didn't calculate them, so one may still be lower.", "At its size, the gap in r²SCAN is typically 20 to 40% too narrow, by our tests, and can be under half the real one."]}, "run_times": {"this_property": ["r²SCAN relaxation in a fixed cell, 5 runs (8 atoms, 338 k-points): from 3 s (1 step) to 10 s (4 steps) on 16 vCPUs, summing to 33 s.", "r²SCAN single point with band energies, 3 runs (8 atoms, 169 k-points): from 9 s (bands at 22 k-points) to 14 s (bands at 41 k-points) on 4 vCPUs (Intel Xeon), summing to 34 s.", "Together these used 11 vCPU-minutes."]}}